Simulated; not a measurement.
{"formula": "Tl2HfSnTe4", "space_group": "P2/m", "property": "band gap", "method": {"name": "HSE06, without phonons or spin–orbit coupling, but for the values that name the coupling", "program": "dft", "known_error": "In our tests on 27 semiconductors to which it gave under 1 eV, HSE06 missed the measured gap by 0.2 eV on average."}, "notes": ["The change that spin–orbit coupling makes to the gap is from HSE06 made self-consistent with it.", "Coordinates of k are in the reciprocal axes of the conventional cell."], "caution": "Some of these results are doubtful; see the notes after them.", "values": {"band_gap_eV": 0.29, "gap_type": "direct", "valence_top_at": "zone-boundary point k = (0.5, 0, −0.5)", "conduction_bottom_at": "zone-boundary point k = (0.5, 0, −0.5)", "least_direct_gap_eV": 0.29, "band_gap_with_spin_orbit_eV": 0.26, "least_direct_gap_with_spin_orbit_eV": 0.26}, "structure": {"cell": {"a": 7.664, "b": 4.291, "c": 8.242, "beta": 106.51}, "sites": [["Tl", "1a", 0, 0, 0], ["Tl", "1e", 0.5, 0.5, 0], ["Hf", "1f", 0, 0.5, 0.5], ["Sn", "1g", 0.5, 0, 0.5], ["Te", "2m", 0.2192, 0, 0.7048], ["Te", "2n", 0.2415, 0.5, 0.2878]], "relaxed_in": "r²SCAN+rVV10", "starting_structure": "a calculated one from the Alexandria database"}, "ground_state": {"method": "r²SCAN+rVV10", "program": "dft", "energy_above_hull_meV_per_atom": 6, "band_gap_eV": 0.05, "band_gap_with_spin_orbit_eV": 0.0, "magnetic_order": "none"}, "notes_on_the_results": {"notes": ["In so narrow a gap the coupling may have inverted the bands, which this calculation doesn't check.", "The remaining notes are on the crystal's structure and ground state.", "Spin–orbit coupling takes the ground state's density of states at the Fermi level from 0.00 to 0.02 per eV per atom."]}, "run_times": {"this_property": ["HSE06 single point with band energies, 8 runs (8 atoms): from 18 s (45 k-points, bands at 8 k-points) to 90 s (72 k-points, bands at 5 k-points) on 16 vCPUs, summing to 5.5 min.", "HSE06+SOC single point with band energies, 3 runs (8 atoms, 45 k-points): from 2.8 min (bands at 1 k-point) to 3.9 min (bands at 7 k-points) on 32 vCPUs (Intel Xeon), summing to 10 min.", "Together these used 7.1 vCPU-hours."]}}